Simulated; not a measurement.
{"formula": "YP5O14", "space_group": "C2/c", "property": "surface energy and band edges", "of": {"face": "(0 0 1)", "termination": "O (out of PO), with O at 0.51 Å, half a plane of P at 1.41 Å, O at 1.52 Å, PO2 at 1.76 Å, O at 2.12 Å, O at 2.50 Å, P at 2.70 Å, P (out of PO) at 2.78 Å, 2 O at 3.09 Å, O at 3.47 Å, O at 3.64 Å, O at 3.82 Å, O at 4.10 Å, O at 4.31 Å, P at 4.40 Å, 2 Y at 4.53 Å, P at 4.66 Å, O at 4.75 Å, O at 4.96 Å, O at 5.24 Å, O at 5.43 Å, O at 5.59 Å, 2 O at 5.97 Å and PO at 6.26 Å beneath it as cut"}, "method": {"name": "r²SCAN on a slab", "program": "dft"}, "notes": ["The cut isn't flat, but goes round some atoms.", "The cut breaks 4.8 Y–O (2.33 to 2.40 Å) bonds per nm², for the two new faces together.", "The slab is bare and stoichiometric. A learned potential (PET-OMat) chose its cut and starting positions, from which r²SCAN relaxed it, with its middle held.", "The remaining notes are on the crystal's structure and ground state.", "The gap in r²SCAN is typically 20 to 30% too narrow, by our tests."], "caution": "Some of these results are doubtful; see the notes after them.", "structure": {"cell": {"a": 12.919, "b": 12.791, "c": 12.467, "beta": 91.43}, "sites": [["Y", "4e", 0, 0.0201, 0.25], ["Y", "4e", 0, 0.4684, 0.25], ["P", "8f", 0.0239, 0.3486, 0.5336], ["P", "8f", 0.146, 0.034, 0.9996], ["P", "8f", 0.1488, 0.1683, 0.6029], ["P", "8f", 0.1779, 0.2483, 0.2605], ["P", "8f", 0.1823, 0.3632, 0.8906], ["O", "8f", 0.0239, 0.3983, 0.4273], ["O", "8f", 0.0602, 0.4028, 0.6327], ["O", "8f", 0.0769, 0.0655, 0.087], ["O", "8f", 0.0855, 0.2393, 0.5223], ["O", "8f", 0.0899, 0.1287, 0.693], ["O", "8f", 0.0918, 0.3019, 0.9437], ["O", "8f", 0.113, 0.038, 0.8863], ["O", "8f", 0.1161, 0.1549, 0.2844], ["O", "8f", 0.1291, 0.3491, 0.2322], ["O", "8f", 0.1527, 0.4516, 0.8219], ["O", "8f", 0.1935, 0.0822, 0.5273], ["O", "8f", 0.2419, 0.2731, 0.8348], ["O", "8f", 0.2441, 0.2375, 0.636], ["O", "8f", 0.2496, 0.3966, 0.9916]], "relaxed_in": "r²SCAN", "starting_structure": "a calculated one from the Materials Project", "slab": {"atoms": 160, "thickness_A": 24.9, "surface_cell": {"a": 9.09, "b": 9.09, "gamma": 90.6}}}, "values": {"surface_energy_J_per_m2": null, "ionisation_energy_eV": null, "electron_affinity_eV": null}, "ground_state": {"method": "r²SCAN", "program": "dft", "energy_above_hull_meV_per_atom": 0, "magnetic_order": "none"}, "notes_on_the_results": {"notes": ["More than 3.5 Å below the face, neighbouring atoms move 0.5 Å against each other as the slab relaxes, so it may no longer be a piece of this crystal. So its figures are unreliable, and none is given as a value."], "on_the_method": {"known_error": "None applies, since it gives no value."}}, "run_times": {"this_property": ["The learned potential PET-OMat, first guess at the structure, which DFT may not use (80 atoms): 27 s on 4 vCPUs (AMD EPYC).", "The learned potential PET-OMat, screening and relaxations of candidate slabs, 6 runs: from 10 s (at most 128 atoms) to 35 min (at most 200 atoms, 9 faces) on 16 vCPUs (AMD EPYC), summing to 58 min.", "r²SCAN relaxation in a fixed cell, 5 runs (4 k-points, cell with vacuum): from 52 s (80 atoms, 7 steps) to 6.8 min (240 atoms, 9 steps) on 16 vCPUs, summing to 14 min.", "r²SCAN single point, 9 runs: from 19 s (80 atoms, 18 k-points) to 3.4 min (240 atoms, 6 k-points, cell with vacuum) on 16 vCPUs (Intel Xeon), summing to 10 min.", "r²SCAN single point with band energies, 4 runs: from 21 s (80 atoms, 9 k-points, bands at 1 k-point) to 7.6 min (240 atoms, 6 k-points, bands at 14 k-points, cell with vacuum) on 16 vCPUs (Intel Xeon), summing to 13 min.", "HSE06 single point with band energies (80 atoms, 9 k-points, bands at 1 k-point): 51 s on 32 vCPUs (Intel Xeon).", "HSE06 single point (160 atoms, 2 k-points, cell with vacuum): 5.6 min on 16 vCPUs (Intel Xeon).", "Together these used 27 vCPU-hours.", "These runs were for 3 cuts of its faces together."]}}